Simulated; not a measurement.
{"film": "amorphous HfAl₂O₅", "gas": "HCl", "bond": "Hf–O", "reaction": "Hf–O + HCl → Hf–Cl + H–O", "method": "Plane-wave PAW DFT in VASP 6.6.1, at Γ, in fixed periodic cells with one molecule and no spin. The learned potential PET-MAD, with D3(BJ), proposed paths from each bond's roomiest sides, chose the bonds that DFT repeats, and chose the optimiser's steps. r²SCAN+rVV10 converged every minimum and saddle on its own forces at 400 eV, and relaxed down both sides of each saddle. Vibrations, and the energies that an outcome or a doubt quotes, are also at those settings. The other energies are single points at those structures, at 600 eV and with harder PAW datasets for most non-metals, in r²SCAN+rVV10, r²SCAN, rev-vdW-DF2 and PBE0-D3(BJ), of which the last three may prefer other structures. The top and the products were also tried as a triplet and with opposed spins, in r²SCAN+rVV10.", "cells": "The film is modelled by 6 periodic cells, with no surface, which were chosen from 8 for a low energy and a wide gap. First the learned potential PET-MAD-S 1.6 quenched them from the melt at a median of about 70 K/ps, with springs to keep hot anions from pairing. r²SCAN, in an earlier build of our DFT code, then aged each by keeping whichever of over 100 local disturbances lowered it, and r²SCAN+rVV10 relaxed it to zero stress. This record uses 3 of them, with their atoms relaxed again in VASP.", "atoms_in_a_cell": {"Al": 28, "Hf": 14, "O": 70}, "check_against_measurements": "These reactions missed our check against the literature, which is thin, and covers only H₂O and H₂ at Si–O, Ge–O, Si–Si and Si–N. With zero-point energies, r²SCAN+rVV10's lowest energies of reaction were 0.5 to 1.6 eV under four measured enthalpies, in silica, a sodium silicate and amorphous silicon, with one sign right. That mean error of 1.1 eV, or 530% of their size, misses both our first mark of 35% and the looser 0.3 eV that replaced it. Looking afterwards, we found each measured value between our lowest and typical ones, so these quickly made cells' most strained bonds are probably weaker than those that such measurements see. Only two of three measured orders were right, as H₂ came out harder to free from silicon than from its nitride. Two barriers met their mark of 25% on average, which says little: H₂'s release from silicon was 36% too high, and SiO₂'s typical barrier for H₂O matched a value that a model only extrapolates from the growth of cracks.", "known_errors": "In 14 such reactions of small molecules, all four functionals put the top too low against CCSD(T), by 0.16 to 0.23 eV on average (12 to 18%). So their agreement doesn't bound the error, and a rate may be 10³ to 10⁴ times too high at 25 °C, though tunnelling would raise the true one. Their energies of reaction were 0.03 to 0.05 eV off (4 to 8%). At 26 bonds in films, none of them a sulphide or selenide, our second DFT code agreed in r²SCAN+rVV10 to about 0.01 eV (1 to 2%). So did a 2×2×2 mesh, but for In₂O₃ and silicon's Si–Si, where it was 0.05 to 0.08 eV higher (3 to 13%). The search can miss the molecule's lowest pose near a bond, which leaves a barrier too low. The rest is by the learned potential. In a cell twice as wide, tops moved by 0.05 eV on average (3%) and products by 0.08 eV (13%), mostly down. The choice of random bonds leaves a typical value unsure by about 0.2 eV (11% of a top, and 27% of an energy of reaction), and a lowest value depends on these cells' few most strained bonds. The search is less sure in a film with a metal. In three of six such cases, twice the effort found a top or products 0.3 to 0.4 eV lower (about half the lowest values' mean size). It moved medians by up to 0.4 eV (45% of their mean size) for H₂O, and by up to 1.9 eV (160%) for HBr in Al₂O₃, so a large molecule's typical values in a dense film mean little.", "definitions": "The molecule H–Y splits across one of the film's bonds M–X, to give M–Y and X–H. Here M is Hf, X is O, and Y is the molecule's Cl. At a metal, Y usually ends among several cations, of which M is only one and needn't be the nearest, so a film's different bonds can give much the same products. Energies over the free gas include the strain of making room in a cell of fixed volume, which a surface would spare, and which can outweigh the bonds' own energies in a dense film or for a large molecule. The molecule reacts alone, inside the film. A second molecule, a surface, a charge or a radical can lower the barrier greatly. Other reactions, as where H goes to an atom that isn't bonded to M, weren't searched, and may be easier or end lower. These products too may lie lower once they have moved further apart. The top is the path's highest saddle, and the barrier counts from the lowest minimum found before it, which is usually the intact molecule near the bond or bound to M. Its way through the film to that minimum isn't included, and may be the slower step. The potential also proposed other forms of the molecule and of the products near the path's two ends, and the ways between those and the path weren't followed. The energy of reaction is that of the products' lowest form found. Where the film relaxed lower once the gas was taken away, energies count from that. Rates are for one bond, by harmonic transition-state theory, with no tunnelling or back reaction. Only the molecule, M, X and X's own H vibrate, none more softly than 60 cm⁻¹. A prefactor goes with the barrier as given, and so holds the zero-point term. The rate at 1 bar is the rate once there times the chance that a molecule is there, in equilibrium with an ideal gas, and free energies have each gas at 1 bar. The film needn't last at these temperatures.", "search": "The cells have 273 such bonds. The potential searched 24 at random, and 24 more whose tops or products were their cell's lowest in a quicker look at the rest. At the random ones it found the molecule falling apart once it was put there at 11, the molecule splitting at another bond first at 9, products that didn't last at 2, a saddle at 1 and no path at 1. Those counts aren't DFT's.", "summary_eV": {"the lowest top over the free gas": {"note": "Of the 5 bonds studied, the molecule falls apart from a start with the bond already open at 3 and falls apart with no barrier once it's put there at 2. The lowest start from which it falls apart lies about 0.4 eV over the free gas, in r²SCAN+rVV10. By the potential, the molecule splits at another bond first at 9 of 24 random bonds, so it may have easier ways to react."}, "the barrier at the bond with the lowest top": {"note": "Of the 5 bonds studied, the molecule falls apart from a start with the bond already open at 3 and falls apart with no barrier once it's put there at 2. By the potential, the molecule splits at another bond first at 9 of 24 random bonds, so it may have easier ways to react."}, "the lowest energy of reaction": {"r²SCAN+rVV10": -0.77, "r²SCAN": -0.36, "rev-vdW-DF2": -0.58, "PBE0-D3(BJ)": -0.79}, "a typical top over the free gas": {"note": "Of the 3 typical bonds studied, the molecule falls apart from a start with the bond already open at 2 and falls apart with no barrier once it's put there at 1."}, "a typical barrier": {"note": "None is given at a metal, where it would mostly measure dragging a bound molecule from another cation to a crowded bond."}, "a typical energy of reaction": {"r²SCAN+rVV10": 1.62, "r²SCAN": 2.0, "rev-vdW-DF2": 1.87, "PBE0-D3(BJ)": 1.45, "note": "It's over 3 bonds. The potential found a path of this reaction's own at only 12 of 24 random bonds. M and X stay bonded at 2 of them."}}, "methods_agree_on": {"the sign of the lowest energy of reaction": true, "the sign of a typical energy of reaction": true, "the order of their energies of reaction": false}, "bonds": [{"cell": 1, "atoms_M_and_X": [29, 99], "chosen_for": "being typical", "outcome": "With the bond already open, the molecule falls apart. It was let go from a structure that the potential had relaxed with the molecule held together, which is no minimum, and which r²SCAN+rVV10 at 400 eV puts about 3.8 eV over the free gas. M and X stay bonded in the products.", "over_the_free_gas_and_the_bare_film_eV": {"products": {"r²SCAN+rVV10": 1.79, "r²SCAN": 2.19, "rev-vdW-DF2": 1.97, "PBE0-D3(BJ)": 1.68}}, "r²SCAN+rVV10": {"zero-point_energies_to_add_eV": {"products": 0.17}, "bare_film": {"M's_neighbours_Å": "O 2.06, O 2.09, O 2.11, O 2.12, O 2.24, O 2.25, O 2.37", "X's_neighbours_Å": "Al 1.79, Al 1.81, Hf 2.11", "angles_at_X_from_M_degrees": [100, 101], "distances_Å": {"M–X": 2.11}, "Bader_charges": {"M": 2.63, "X": -1.53}, "gap_at_Γ_eV": {"r²SCAN+rVV10": 4.63, "PBE0-D3(BJ)": 6.57}}, "products": {"distances_Å": {"M–X": 2.5, "M–Y": 2.53, "Y–H": 2.55, "X–H": 0.98}, "Bader_charges": {"M": 2.61, "X": -1.48, "Y": -0.77, "H": 0.64}, "Y's_neighbours_Å": "Al 2.34, Hf 2.53, Hf 2.74, Al 2.79", "other_bonds_changed": {"made": {"Al–O": 3, "Al–Cl(Y)": 1, "Hf–O": 1, "Hf–Cl(Y)": 1}, "parted": {"Al–O": 3, "Hf(M)–O": 1, "Hf–O": 2}}, "gap_at_Γ_eV": {"r²SCAN+rVV10": 4.31, "PBE0-D3(BJ)": 6.26}}, "atoms_about_M_in_the_products_Å": "Hf(M) 0.00 0.00 0.00; O -1.74 0.58 0.76; O -0.15 -1.93 0.71; O 1.03 0.32 1.76; O -0.29 1.54 -1.45; O -0.98 -1.37 -1.52; O(X) 1.90 1.61 -0.22; Cl(Y) 1.93 -1.16 -1.16; H(H) 2.34 1.35 -1.06; Al 0.58 3.01 -0.74; Al 2.54 1.28 1.55; O 0.16 3.27 0.94; Al 0.24 1.30 -3.17; Al -0.05 -2.50 -2.61; Hf 1.46 -3.28 0.50; O 2.84 -1.96 1.36; O 1.90 0.83 -3.23; O 0.96 -3.70 -1.49; O 0.91 -1.70 -3.84; O 2.40 2.87 2.29; Al 4.12 -0.85 -1.93; O 4.63 -0.45 -0.29; O 4.30 1.40 1.38; O 1.70 4.15 -1.54; O 4.28 0.94 -2.17; Al 4.77 1.33 -0.43; O 3.63 -1.50 -3.52; O 4.29 3.10 -0.61; O 4.45 -2.61 -1.52", "rates": {"25 °C": {"free_energy_of_reaction_eV": 2.42}, "400 °C": {"free_energy_of_reaction_eV": 3.03}, "900 °C": {"free_energy_of_reaction_eV": 3.83}}}}, {"cell": 1, "atoms_M_and_X": [41, 85], "chosen_for": "being typical", "outcome": "Once put beside the bond, the molecule falls apart with no barrier. It was let go from a structure that the potential had relaxed with the molecule held together, which is no minimum, and which r²SCAN+rVV10 at 400 eV puts about 3.3 eV over the free gas. M and X stay bonded in the products.", "over_the_free_gas_and_the_bare_film_eV": {"products": {"r²SCAN+rVV10": 1.75, "r²SCAN": 2.12, "rev-vdW-DF2": 2.18, "PBE0-D3(BJ)": 1.53}}, "r²SCAN+rVV10": {"zero-point_energies_to_add_eV": {"products": 0.17}, "bare_film": {"M's_neighbours_Å": "O 2.03, O 2.07, O 2.10, O 2.10, O 2.14, O 2.31, O 2.53", "X's_neighbours_Å": "Al 1.73, Hf 2.02, Hf 2.07", "angles_at_X_from_M_degrees": [109, 114], "distances_Å": {"M–X": 2.07}, "Bader_charges": {"M": 2.65, "X": -1.41}, "gap_at_Γ_eV": {"r²SCAN+rVV10": 4.63, "PBE0-D3(BJ)": 6.57}}, "products": {"distances_Å": {"M–X": 2.38, "M–Y": 2.52, "Y–H": 2.19, "X–H": 0.97}, "Bader_charges": {"M": 2.61, "X": -1.42, "Y": -0.67, "H": 0.66}, "Y's_neighbours_Å": "Hf 2.49, Hf 2.52, Hf 2.54", "other_bonds_changed": {"made": {"Hf–Cl(Y)": 2, "Hf–O": 2}, "parted": {"Al–O": 2, "Hf(M)–O": 1}}, "gap_at_Γ_eV": {"r²SCAN+rVV10": 4.06, "PBE0-D3(BJ)": 6.0}}, "atoms_about_M_in_the_products_Å": "Hf(M) 0.00 0.00 0.00; O 0.27 1.74 0.90; O 1.80 -0.51 -0.73; O -0.47 0.49 -1.93; O 1.01 -0.73 1.70; O(X) -2.35 0.27 -0.27; O -1.45 0.10 2.03; Cl(Y) -1.25 -1.96 -0.99; H(H) -2.85 -0.53 -0.50; Al -2.87 0.93 1.30; Hf -2.37 1.49 -2.08; O -1.66 -2.73 1.62; O 0.91 -1.71 -3.03; O -2.33 2.57 1.42; O 1.00 -3.40 -1.27; Hf -0.38 -3.43 -2.86; O -3.46 -0.07 -2.87; O -3.89 2.17 -0.82; Hf -2.64 -3.75 0.03; O -4.58 0.61 1.38; O -4.22 -2.64 0.35; O -2.46 -3.81 -2.17", "rates": {"25 °C": {"free_energy_of_reaction_eV": 2.38}, "400 °C": {"free_energy_of_reaction_eV": 3.0}, "900 °C": {"free_energy_of_reaction_eV": 3.79}}}}, {"cell": 2, "atoms_M_and_X": [37, 104], "chosen_for": "a low top", "outcome": "Once put beside the bond, the molecule falls apart with no barrier. It was let go from a structure that the potential had relaxed with the molecule held together, which is no minimum, and which r²SCAN+rVV10 at 400 eV puts about 0.6 eV over the free gas. M and X stay bonded in the products.", "over_the_free_gas_and_the_bare_film_eV": {"products": {"r²SCAN+rVV10": -0.43, "r²SCAN": 0.0, "rev-vdW-DF2": -0.28, "PBE0-D3(BJ)": -0.41}}, "r²SCAN+rVV10": {"zero-point_energies_to_add_eV": {"products": 0.16}, "bare_film": {"M's_neighbours_Å": "O 2.08, O 2.09, O 2.16, O 2.16, O 2.23, O 2.30, O 2.35", "X's_neighbours_Å": "Al 1.71, Al 1.80, Hf 2.30", "angles_at_X_from_M_degrees": [99, 128], "distances_Å": {"M–X": 2.3}, "Bader_charges": {"M": 2.69, "X": -1.59}, "gap_at_Γ_eV": {"r²SCAN+rVV10": 4.72, "PBE0-D3(BJ)": 6.58}}, "products": {"distances_Å": {"M–X": 2.43, "M–Y": 2.55, "Y–H": 2.46, "X–H": 0.98}, "Bader_charges": {"M": 2.61, "X": -1.5, "Y": -0.7, "H": 0.66}, "Y's_neighbours_Å": "Hf 2.55, Hf 2.83", "other_bonds_changed": {"made": {"Al–O": 5, "Hf–O": 3, "Hf–Cl(Y)": 1}, "parted": {"Al–O": 3, "Hf–O": 2, "Hf(M)–O": 1}}, "gap_at_Γ_eV": {"r²SCAN+rVV10": 4.59, "PBE0-D3(BJ)": 6.43}}, "atoms_about_M_in_the_products_Å": "Hf(M) 0.00 0.00 0.00; O -0.30 -1.47 -1.32; O 1.91 -0.78 -0.31; O -1.59 -0.85 1.11; O 0.80 0.83 -1.85; O -1.68 0.69 -1.24; O(X) 0.52 2.36 0.28; Cl(Y) 1.28 0.22 2.19; H(H) 1.04 2.42 1.11; Al 1.49 2.50 -1.36; O -1.13 1.54 3.08; O -0.16 3.05 -1.95; Al -0.87 3.55 -0.31; O 3.08 1.95 -0.86; O -1.45 3.77 1.48; O -0.47 -0.68 4.34; Al -0.72 3.24 2.97; O 0.93 2.95 3.53; Hf 0.30 1.17 4.67; O 3.25 3.35 1.78; O 1.92 -0.06 5.08", "rates": {"25 °C": {"free_energy_of_reaction_eV": 0.18}, "400 °C": {"free_energy_of_reaction_eV": 0.78}, "900 °C": {"free_energy_of_reaction_eV": 1.55}}}, "doubts": ["Some of these results are doubtful; see the notes after them."], "notes_on_the_results": {"doubts": ["With the gas taken from the path's start, the film relaxes to a form 0.43 eV over its first, so energies over the bare film may be too high by as much."]}}, {"cell": 2, "atoms_M_and_X": [40, 78], "chosen_for": "being typical", "outcome": "With the bond already open, the molecule falls apart. It was let go from a structure that the potential had relaxed with the molecule held together, which is no minimum, and which r²SCAN+rVV10 at 400 eV puts about 3.9 eV over the free gas. ", "over_the_free_gas_and_the_bare_film_eV": {"products": {"r²SCAN+rVV10": 1.32, "r²SCAN": 1.71, "rev-vdW-DF2": 1.46, "PBE0-D3(BJ)": 1.13}}, "r²SCAN+rVV10": {"zero-point_energies_to_add_eV": {"products": 0.19}, "bare_film": {"M's_neighbours_Å": "O 1.95, O 2.03, O 2.06, O 2.13, O 2.24, O 2.27, O 2.38", "X's_neighbours_Å": "Al 1.80, Al 1.84, Hf 2.27, Al 2.35", "angles_at_X_from_M_degrees": [79, 100, 125], "distances_Å": {"M–X": 2.27}, "Bader_charges": {"M": 2.63, "X": -1.6}, "gap_at_Γ_eV": {"r²SCAN+rVV10": 4.72, "PBE0-D3(BJ)": 6.58}}, "products": {"distances_Å": {"M–X": 3.4, "M–Y": 2.56, "Y–H": 2.92, "X–H": 0.99}, "Bader_charges": {"M": 2.6, "X": -1.51, "Y": -0.78, "H": 0.64}, "Y's_neighbours_Å": "Al 2.21, Hf 2.56, Al 2.59", "other_bonds_changed": {"made": {"Al–O": 2, "Al–Cl(Y)": 2}}, "gap_at_Γ_eV": {"r²SCAN+rVV10": 4.63, "PBE0-D3(BJ)": 6.5}}, "atoms_about_M_in_the_products_Å": "Hf(M) 0.00 0.00 0.00; O -1.31 -0.57 -1.43; O -0.03 1.97 -0.48; O 0.36 -1.98 -0.41; O 0.44 -0.90 1.93; O 2.08 0.45 0.50; O 1.14 -0.12 -1.95; Cl(Y) -1.99 -1.04 1.23; O -0.20 1.70 2.16; Al 2.64 0.28 -1.14; Al -1.02 0.20 2.78; O(X) -2.58 2.02 0.90; Al -1.07 3.08 0.95; H(H) -2.72 1.72 1.83; O -3.19 1.14 -1.56; Al -4.00 1.51 -0.07; O -2.69 0.75 3.26; O -1.42 4.02 -0.87; O -3.36 -2.91 0.01; O -4.60 0.14 0.89; Al -4.43 -1.64 0.62; O -1.96 4.11 2.23; O -4.29 -1.72 2.57; Al -4.74 0.18 2.81; Al -3.62 2.04 4.40; O -4.92 2.05 2.93", "rates": {"25 °C": {"free_energy_of_reaction_eV": 1.96}, "400 °C": {"free_energy_of_reaction_eV": 2.59}, "900 °C": {"free_energy_of_reaction_eV": 3.41}}}}, {"cell": 2, "atoms_M_and_X": [41, 82], "chosen_for": "a low top and low products", "outcome": "With the bond already open, the molecule falls apart. It was let go from a structure that the potential had relaxed with the molecule held together, which is no minimum, and which r²SCAN+rVV10 at 400 eV puts about 0.4 eV over the free gas. In the settled film from which these energies count, M and X have parted with no gas.", "over_the_free_gas_and_the_bare_film_eV": {"products": {"r²SCAN+rVV10": -0.77, "r²SCAN": -0.36, "rev-vdW-DF2": -0.58, "PBE0-D3(BJ)": -0.79}}, "r²SCAN+rVV10": {"zero-point_energies_to_add_eV": {"products": 0.16}, "film_relaxed_lower_by_eV": 0.24, "bare_film": {"M's_neighbours_Å": "O 1.95, O 2.04, O 2.08, O 2.11, O 2.11, O 2.23", "X's_neighbours_Å": "Al 1.75, Hf 2.09, Hf 2.17", "angles_at_X_from_M_degrees": [64, 67, 134], "distances_Å": {"M–X": 3.89}, "Bader_charges": {"M": 2.59, "X": -1.45}, "gap_at_Γ_eV": {"r²SCAN+rVV10": 4.42, "PBE0-D3(BJ)": 6.34}}, "products": {"distances_Å": {"M–X": 3.96, "M–Y": 2.64, "Y–H": 1.85, "X–H": 0.99}, "Bader_charges": {"M": 2.6, "X": -1.44, "Y": -0.71, "H": 0.62}, "Y's_neighbours_Å": "Hf 2.64, Hf 2.76, Al 2.82", "other_bonds_changed": {"made": {"Al–O(X)": 1, "Hf–O": 2, "Hf–Cl(Y)": 1}, "parted": {"Al–O": 1, "Hf–O": 3}}, "gap_at_Γ_eV": {"r²SCAN+rVV10": 4.59, "PBE0-D3(BJ)": 6.48}}, "atoms_about_M_in_the_products_Å": "Hf(M) 0.00 0.00 0.00; O 1.72 0.18 0.95; O 0.45 -1.39 -1.49; O -1.50 0.70 1.31; O 0.04 -1.44 1.61; O 0.14 2.18 -0.10; O -1.82 -1.45 -0.22; O 1.82 0.78 -1.66; Cl(Y) -1.62 0.90 -1.87; Al -1.01 -0.34 2.80; Hf 0.59 0.10 -3.32; H(H) -0.62 2.23 -2.67; Hf 1.70 2.86 -1.33; O(X) 0.26 2.53 -3.04; O -1.12 -1.24 -3.65; O -4.01 -0.15 -0.95; Al -4.24 1.57 -1.05; O -0.60 0.84 -4.86; O 2.20 0.78 -4.38; O 0.53 4.66 -1.65; O -3.98 2.58 -2.51; Al -0.06 4.28 -3.26; O 2.74 3.42 -3.12; O -1.74 4.58 -3.52", "rates": {"25 °C": {"free_energy_of_reaction_eV": -0.16}, "400 °C": {"free_energy_of_reaction_eV": 0.45}, "900 °C": {"free_energy_of_reaction_eV": 1.25}}}}], "run_times": ["r²SCAN+rVV10 relaxation of the film alone, in VASP, 3 runs (112 atoms): 220 to 332 s each on 16 vCPUs (AMD EPYC).", "a search for the reaction's paths with the learned potential PET-MAD and D3(BJ), 3 runs (114 atoms): 4,380 to 9,239 s each on 8 vCPUs (AMD EPYC, Intel Xeon).", "r²SCAN+rVV10 search for the saddle and its two sides, in VASP, with the learned potential PET-MAD choosing the steps, 5 runs (114 atoms): 406 to 694 s each on 16 vCPUs (AMD EPYC, Intel Xeon).", "r²SCAN+rVV10 relaxation of the products, in VASP, with the learned potential PET-MAD choosing the steps, 5 runs (114 atoms): 162 to 646 s each on 16 vCPUs (AMD EPYC, Intel Xeon).", "r²SCAN+rVV10 relaxation of the film once the gas is taken out, in VASP, with the learned potential PET-MAD choosing the steps, 5 runs (112 atoms): 316 to 2,273 s each on 16 vCPUs (AMD EPYC).", "single points in r²SCAN+rVV10, then rev-vdW-DF2, then r²SCAN, then PBE0-D3(BJ), in VASP, 9 runs (2 to 114 atoms): 176 to 2,598 s each on 16 vCPUs (AMD EPYC, Intel Xeon).", "r²SCAN+rVV10 vibrations of the reacting atoms, by finite differences, in VASP, 10 runs (112 to 114 atoms): 599 to 1,696 s each on 16 vCPUs (AMD EPYC, Intel Xeon).", "r²SCAN+rVV10 single points with no spin, opposed spins and as a triplet, in VASP, 5 runs (114 atoms): 626 to 2,468 s each on 16 vCPUs (AMD EPYC, Intel Xeon).", "r²SCAN+rVV10 relaxation and vibrations of the free gas, in VASP (2 atoms): 303 s on 16 vCPUs (Intel Xeon)."]}